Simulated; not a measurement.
{"formula": "CdZnMnTe3", "space_group": "Imm2", "property": "Bader charges", "method": {"name": "r²SCAN+rVV10, with Bader's analysis of the density", "program": "our DFT code", "known_error": "In our tests on over 100 crystals, our DFT code's and VASP's mean charges of an element differed by 0.01 e in the median, and by about 0.3 e at most, in perchlorates, where our DFT code's match a calculation with all the electrons."}, "notes": ["Sites are numbered by element in the order of the structure's list, and are given only where an element's atoms differ by 0.05 e or more.", "A Bader charge is not an oxidation state: in a salt it's usually smaller, and in an alloy it also counts how the atoms share the space.", "Our own script averages the atoms' charges, and gives any maximum of the density on a bond between two like atoms of a non-metal or metalloid to those atoms.", "The values leave out spin–orbit coupling.", "The remaining notes are on the crystal's structure and ground state.", "Without a U, the gap in r²SCAN+rVV10 of a compound with moments on an open d shell can be several times too narrow.", "With spin–orbit coupling a gap in r²SCAN+rVV10 is usually too narrow, so it needn't be nearer the real one than the gap without.", "r²SCAN+rVV10 can choose the wrong magnetic order, or give one to a crystal that really has none."], "values": {"mean_charges_e": {"Cd": 0.6, "Zn": 0.61, "Mn": 0.96, "Te": -0.72}, "charges_of_unlike_sites_e": {"Te1": -0.79, "Te2": -0.79, "Te3": -0.6}, "mean_basin_volumes_Å3": {"Cd": 24.0, "Zn": 17.2, "Mn": 17.2, "Te": 42.7}}, "structure": {"cell": {"a": 4.419, "b": 4.432, "c": 19.05}, "sites": [["Cd", "2a", 0, 0, 0], ["Zn", "2a", 0, 0, 0.333], ["Mn", "2a", 0, 0, 0.6726], ["Te", "2b", 0, 0.5, 0.2556], ["Te", "2b", 0, 0.5, 0.591], ["Te", "2b", 0, 0.5, 0.91]], "relaxed_in": "r²SCAN+rVV10", "starting_structure": "a calculated one from the Materials Project"}, "ground_state": {"method": "r²SCAN+rVV10", "program": "our DFT code", "energy_above_hull_meV_per_atom": 18, "magnetic_order": "antiferromagnetic"}, "run_times": {"this_property": ["Our DFT code, r²SCAN+rVV10 single point with Bader charges (12 atoms, 96 k-points, spin-polarised): 45 s on 16 vCPUs (Intel Xeon)."]}}